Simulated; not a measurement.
{"formula": "RbAuGa2Br8", "space_group": "P-3", "property": "relaxed structure and formation energy", "method": {"name": "r²SCAN+rVV10", "program": "our DFT code"}, "notes": ["A learned potential took the relaxation's first steps, and DFT finished it. No distortion of lower symmetry was looked for, except any that an order of spins or orbitals brings, so the crystal may be unstable against one.", "The values with spin–orbit coupling rest on a further run, with no atom moved. All the others leave it out. In our tests on six compounds, our DFT code and VASP differed by 0.01 eV per atom on average in the coupling's effect on the formation energy.", "The hull is built from a list of measured and predicted phases of these elements, in the same method. Most of those were relaxed by a learned potential and then loosely by DFT, which in a few left the potential's cell as it was.", "In our tests the cohesive energies of 22 transition metals missed by 0.4 eV per atom on average, and a compound carries its elements' errors in proportion.", "A label such as Br1 counts that element's sites, in the structure's order.", "The formation energy is relative to bcc Rb, fcc Au, α-Ga and solid Br₂.", "Our list of phases has no other structure of this formula, so none was compared.", "In our tests on compounds of Rh, Ir, Pd, Pt or Au with oxygen or a halogen, the gap in r²SCAN+rVV10 was typically 30 to 50% narrower than HSE06's, which may itself be too wide.", "With spin–orbit coupling a gap in r²SCAN+rVV10 is usually too narrow, so it needn't be nearer the real one than the gap without."], "values": {"formation_energy_eV_per_atom": -0.959, "energy_above_hull_meV_per_atom": 50, "cohesive_energy_eV_per_atom": 2.84, "band_gap_eV": 1.79, "gap_is_direct": false, "least_direct_gap_eV": 1.85, "density_g_per_cm3": 4.74, "volume_Å3_per_atom": 30.95, "magnetic_order": "none", "formation_energy_with_spin_orbit_eV_per_atom": -0.947, "band_gap_with_spin_orbit_eV": 1.66, "least_direct_gap_with_spin_orbit_eV": 1.7, "dimensions_of_bonding": 3, "is_polar": false, "nearest_neighbours_Å": {"Ga–Br": 2.34, "Au–Br": 2.83, "Rb–Br": 3.83}, "neighbours": {"Rb": "12 Br (6 at 3.83 and 6 at 3.86 Å) [RbBr₁₂ cuboctahedron]", "Au": "6 Br at 2.83 Å [AuBr₆ octahedron]", "Ga": "4 Br (1 at 2.34 and 3 at 2.35 Å) [GaBr₄ tetrahedron]", "Br1": "1 Ga at 2.34 Å and 3 Rb at 3.86 Å", "Br2": "1 Ga at 2.35 Å, 1 Au at 2.83 Å (Ga–Br–Au 123°) and 1 Rb at 3.83 Å"}, "lowest_mixture_of_other_formulas": [{"formula": "RbGaBr4", "space_group": "P2_1/c", "share_of_atoms": 0.5, "formation_energy_eV_per_atom": -1.372, "structure_is_by_analogy": true}, {"formula": "GaBr3", "space_group": "P2_1/c", "share_of_atoms": 0.333, "formation_energy_eV_per_atom": -0.912, "structure_is_from": "the Materials Project"}, {"formula": "AuBr3", "space_group": "P2_1/c", "share_of_atoms": 0.111, "formation_energy_eV_per_atom": -0.172, "structure_is_from": "the Materials Project"}, {"formula": "Au", "share_of_atoms": 0.056}], "energy_above_that_mixture_meV_per_atom": 50}, "structure": {"cell": {"a": 6.678, "c": 9.615}, "sites": [["Rb", "1a", 0, 0, 0], ["Au", "1b", 0, 0, 0.5], ["Ga", "2d", "1/3", "2/3", 0.2474], ["Br", "2d", "1/3", "2/3", 0.0045], ["Br", "6g", -0.0049, 0.336, 0.3221]], "relaxed_in": "r²SCAN+rVV10", "before_relaxation": {"source": "a calculated one from the Alexandria database", "space_group": "P-3", "cell": {"a": 6.943, "c": 10.025}, "sites": [["Rb", "1a", 0, 0, 0], ["Au", "1b", 0, 0, 0.5], ["Ga", "2d", "1/3", "2/3", 0.2512], ["Br", "2d", "1/3", "2/3", 0.0152], ["Br", "6g", 0.0121, 0.3346, 0.3231]]}}, "notes_on_the_results": {"notes": ["Through its 6 Br, Au shares corners with 6 Ga. Through its 4 Br, Ga shares corners with 3 Au. That count leaves out Rb.", "No moments survive from a start with parallel spins.", "The band gap is indirect, from M to Γ. The least direct gap lies at Γ."], "on_the_method": {"known_error": "On compounds with a large volume per atom in our tests, it missed measured formation enthalpies by 0.06 eV per atom and volumes by 1.7% on average. Its competing phases and elements may have used any of our builds. Put on one zero, their energies agreed within 0.13 meV per atom in nine of ten, but about one magnetic run in fifty ended in another state."}}, "run_times": {"relaxation_and_ground_state": ["The learned potential PET-MAD, first guess at the structure, which DFT may not use (12 atoms): 12 s on 4 vCPUs (AMD EPYC).", "Our DFT code, r²SCAN+rVV10 single point, 2 runs (12 atoms): 4 s (18 k-points) and 11 s (24 k-points, spin-polarised) on 4 vCPUs (AMD EPYC).", "Our DFT code, r²SCAN+rVV10 single point (12 atoms, 150 k-points): 5 s on 16 vCPUs (AMD EPYC).", "Our DFT code, r²SCAN+rVV10 relaxation (12 atoms, 24 k-points, 7 steps): 6 s on 16 vCPUs (AMD EPYC).", "Our DFT code, r²SCAN+rVV10 single point with band energies (12 atoms, 24 k-points, bands at 31 k-points): 4 s on 16 vCPUs (AMD EPYC).", "Our DFT code, r²SCAN+rVV10 single point with band energies (12 atoms, 24 k-points, bands at 10 k-points): 8 s on 4 vCPUs (AMD EPYC).", "Our DFT code, r²SCAN+rVV10+SOC single point with band energies, 2 runs (12 atoms, 18 k-points): 6 s (with a search for the band edges over many further k-points) and 7 s (bands at 8 k-points) on 16 vCPUs (AMD EPYC).", "Together these used 9.8 vCPU-minutes."]}}